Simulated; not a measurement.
{"formula": "Sc2Co", "space_group": "I4/mcm", "property": "relaxed structure and ground state", "method": {"name": "vdW-DF-cx", "program": "VASP 6.6.1", "in_general": "The crystal is relaxed with density functional theory in VASP, a plane-wave PAW code, using vdW-DF-cx, a nonlocal van der Waals functional, with spin. DFT starts from a learned potential's guess (PET-MAD or PET-OMat) where that lies near the starting structure, and from the starting structure too where the guess goes far. A few collinear magnetic orders are tried wherever a moment survives, and the relaxation keeps the starting symmetry unless such an order lowers it. All this is at 0 K, for perfectly ordered crystals, without zero-point energy, spin–orbit coupling or a Hubbard U. VASP gives the energies, forces and stresses, and our own optimiser moves the atoms and the cell, with the stress corrected for the finite cutoff."}, "values": {"volume_Å3_per_atom": 17.91, "density_g_per_cm3": 4.6, "formation_energy_eV_per_atom": -0.264, "band_gap_eV": 0.0, "magnetic_order": "none"}, "structure": {"cell": {"a": 6.217, "c": 5.561}, "sites": [["Sc", "8h", 0.1777, 0.6777, 0], ["Co", "4a", 0, 0, 0.25]], "relaxed_in": "vdW-DF-cx", "starting_structure": "a measured one from the Crystallography Open Database", "before_relaxation": {"space_group": "I4/mcm", "cell": {"a": 6.377, "c": 5.618}, "sites": [["Sc", "8h", 0.1744, 0.6744, 0], ["Co", "4a", 0, 0, 0.25]]}}, "measured": ["Measured at an unlisted temperature: a = 6.377 Å and c = 5.618 Å (Havinga et al., Journal of the Less-Common Metals 27, 169, 1972; COD 1524513). The relaxed volume is 5.9% smaller. In the measured cell, the relaxed fractional coordinates put every atom within 0.03 Å of its measured place."], "notes_on_the_results": {"notes": ["Relaxed Sc₂Co: space group I4/mcm, 6 atoms in the primitive cell, 17.91 Å³ per atom, 4.60 g/cm³", "Neighbours: Sc has 4 Co at 2.68 Å and 11 Sc at 3.06 to 3.55 Å. Co has 8 Sc at 2.68 Å and 2 Co at 2.78 Å.", "Formation energy: −0.264 eV per atom, from hcp Sc (space group P6_3/mmc) and ferromagnetic hcp Co (space group P6_3/mmc).", "Magnetism: no moments. No lower state came from starting with parallel or opposed spins.", "Band gap (vdW-DF-cx): none, so it is a metal. The density of states at the Fermi level, averaged over about 0.1 eV, is 1.22 per eV per atom."]}, "run_times": {"this_calculation": ["VASP, vdW-DF-cx single point, 16 runs: from 47 s (6 atoms, 45 k-points, spin-polarised, light settings) to 8.0 min (12 atoms, 108 k-points, spin-polarised, light settings) on 16 vCPUs, summing to 42 min.", "The learned potential PET-OMat, finite-difference Hessian to precondition DFT's relaxation, 2 runs (6 atoms): 8 to 9 s each on 4 vCPUs (AMD EPYC).", "VASP, vdW-DF-cx relaxation, 2 runs (6 atoms): 4.9 min (192 k-points, 4 steps) and 7.1 min (8×8×8 k-mesh, 3 steps) on 16 vCPUs (AMD EPYC).", "VASP, vdW-DF-cx single point with band energies (6 atoms, 8×8×8 k-mesh, bands at 106 k-points): 2.9 min on 16 vCPUs (AMD EPYC).", "Together these used 15 vCPU-hours."]}}